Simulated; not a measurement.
{"formula": "SrMn(BO3)2", "space_group": "R-3", "property": "dielectric response", "method": {"name": "r²SCAN+U (U = 1.7 eV on Mn) finite displacements for the vibrations and the Born charges, by forces and Berry phases, and HSE06 perturbation theory for the electronic permittivity, at 0 K, in its magnetic order", "program": "dft", "known_error": "In our tests of this method on magnetic insulators in which HSE06 gave a value, most of them with a U, the electronic permittivity was typically 5% from the measured one (12 crystals, whose mean errors reached 10%), and the static one typically 7% (15, many measured at room temperature, whose mean errors reached 21%)."}, "notes": ["Perturbation theory here doesn't take r²SCAN with spin, so the electronic permittivity is HSE06's, on the same structure.", "The indices and the reflectance, at normal incidence, hold well below the gap and above the vibrations, and the polarisability is by Clausius and Mossotti's relation. A single permittivity is a mean over directions, and the single index and the reflectance follow from the mean electronic permittivity. The principal indices are listed lowest first, and the birefringence is their spread.", "Tensors have x along a and y in the plane of a and b, and a Born tensor is that of the atom at its site's listed position, with a row for each direction of the field.", "The listed frequencies are harmonic, at Γ and transverse, with each degenerate set given once. Stability away from Γ wasn't calculated.", "The remaining notes are on the crystal's structure and ground state.", "In our tests on oxides, the gap in r²SCAN with a U missed measured ones by 0.5 eV on average, and was about as often too wide as too narrow.", "r²SCAN+U can choose the wrong magnetic order, or give one to a crystal that really has none."], "caution": "The crystal's structure or ground state is in some doubt; see the notes after the results.", "structure": {"cell": {"a": 4.793, "c": 16.392}, "sites": [["Sr", "3a", 0, 0, 0], ["Mn", "3b", 0, 0, 0.5], ["B", "6c", 0, 0, 0.229], ["O", "18f", 0.0221, 0.4146, 0.901]], "relaxed_in": "r²SCAN+U (U = 1.7 eV on Mn)", "starting_structure": "a calculated one from the Open Quantum Materials Database"}, "values": {"static_permittivity": 10.1, "electronic_permittivity": 3.92, "ionic_permittivity": 6.14, "refractive_index": 1.98, "principal_refractive_indices": [1.767, 2.078, 2.078], "birefringence": 0.311, "reflectance_below_the_gap": 0.108, "electronic_polarisability_Å3_per_formula_unit": 12.8, "static_permittivity_tensor": [[11.3, 0, 0], [0, 11.3, 0], [0, 0, 7.65]], "electronic_permittivity_tensor": [[4.32, 0, 0], [0, 4.32, 0], [0, 0, 3.12]], "born_charges_e": [{"site": "Sr", "mean": 2.74, "tensor": [[2.42, -0.09, 0], [0.09, 2.42, 0], [0, 0, 3.37]]}, {"site": "Mn", "mean": 4.07, "tensor": [[4.68, -0.42, 0], [0.42, 4.68, 0], [0, 0, 2.85]]}, {"site": "B", "mean": 2.55, "tensor": [[3.57, 0.97, 0], [-0.97, 3.57, 0], [0, 0, 0.52]]}, {"site": "O", "mean": -1.98, "tensor": [[-2.65, -1.1, -0.73], [-0.62, -2.1, -0.06], [-0.42, 0.05, -1.21]]}], "infrared_active_frequencies_cm-1": [129, 162, 280, 315, 438, 449, 638, 729, 970, 1195], "permittivity_that_each_adds": [1.69, 1.18, 0.13, 0.02, 1.86, 0.18, 0.09, 0.12, 0.01, 0.87], "other_optical_frequencies_cm-1": [198, 272, 410, 430, 631, 743, 967, 1239], "highest_polar_longitudinal_frequency_cm-1": 1379}, "ground_state": {"method": "r²SCAN+U", "program": "dft", "energy_above_hull_meV_per_atom": 18, "magnetic_order": "antiferromagnetic", "kind_of_order_is_decided_in_this_method": false}, "notes_on_the_results": {"notes": ["Of the 6.14 that the ions add to the mean permittivity, 1.86 comes from the vibration at 438 cm⁻¹ (kinetic energy 54% Mn and 41% O), 1.69 from that at 129 cm⁻¹ (61% Sr and 26% O) and 1.18 from that at 162 cm⁻¹ (57% Sr and 37% O). The polar vibrations' mean frequency, weighted by what each adds and taken over inverse squares, is 196 cm⁻¹.", "The lowest optical vibration's kinetic energy is 61% Sr and 26% O, and the highest one's 73% B and 27% O.", "The structure's symmetry forbids piezoelectricity.", "For comparison, the crystal was relaxed again and calculated wholly in PBEsol, with a U of 3.9 eV on Mn. Its volume there is 0.4% smaller. Its gap on the k-mesh is then 2.06 eV. That gives a mean electronic permittivity of 4.84 and a static one of 11.0, with the lowest vibration at 125 cm⁻¹. That relaxation, and any run in PBEsol with phonons or Berry phases, count in this record's times, but not in its values.", "The remaining notes are on the crystal's structure and ground state.", "The magnetic order is undecided, since the lowest states are too close to rank with confidence.", "The gap depends on the order: in r²SCAN+U and on the same k-points, another state, with a net moment of 3.0 μB per formula unit, has a gap that is 0.13 eV narrower."]}, "run_times": {"this_property": ["r²SCAN+U finite-difference Γ-point phonons with their ground state (20 atoms, 98 k-points, spin-polarised): 3.1 min on 16 vCPUs (Intel Xeon).", "r²SCAN+U single point with Berry-phase polarisation, 11 runs (20 atoms, 6×6×6 k-mesh, spin-polarised): 6 to 96 s each on 16 vCPUs, summing to 8.0 min.", "HSE06 single point (20 atoms, 25 k-points, spin-polarised): 25 s on 16 vCPUs (Intel Xeon).", "HSE06 DFPT permittivity and Born charges with their ground state (20 atoms, 25 k-points, further k-points of its own for the field's response, spin-polarised): 1.7 min on 32 vCPUs (AMD EPYC).", "PBEsol+U single point (20 atoms, 49 k-points, spin-polarised): 8 s on 4 vCPUs (AMD EPYC).", "PBEsol+U single point (20 atoms, 242 k-points, spin-polarised): 8 s on 16 vCPUs (AMD EPYC).", "PBEsol+U relaxation (20 atoms, 49 k-points, spin-polarised, 6 steps): 9 s on 16 vCPUs (AMD EPYC).", "PBEsol+U single point with band energies, 3 runs (20 atoms, 242 k-points, spin-polarised): from 10 s (bands at 15 k-points) to 15 s (bands at 70 k-points) on 16 vCPUs (AMD EPYC), summing to 37 s.", "PBEsol+U DFPT Γ-point phonons, permittivity and Born charges with their ground state (20 atoms, 98 k-points, further k-points of its own for the field's response, spin-polarised): 37 s on 16 vCPUs (AMD EPYC).", "Together these used 4.4 vCPU-hours."]}}